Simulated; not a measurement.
{"formula": "Te3Cl2", "space_group": "P2_1/c", "property": "refractive index and optical absorption", "method": {"name": "r²SCAN+rVV10 by independent particles, moved to HSE06's gap, without excitons, local fields, phonons or spin–orbit coupling", "program": "dft", "known_error": "In our tests on 54 crystals with direct gaps over 1.2 eV, it missed the refractive index measured below the gap by 3% on average, while Abbe numbers were about a quarter too high, and absorption near the edge was often only half the measured."}, "notes": ["Local fields would lower the index and the absorption most for light polarised perpendicular to its chains. If p, d or f levels of Te form a band edge, spin–orbit coupling mixes them, which can brighten a weak or forbidden transition, though not one that parity forbids, and can shrink the spread between polarisations.", "The onsets share the error of HSE06's gap. In our tests on 150 semiconductors to which it gave 1 to 4 eV, HSE06 missed the measured gap by 0.3 eV on average, and was up to about 1 eV too narrow in ionic ones.", "Coordinates of k are in the reciprocal axes of the conventional cell.", "The remaining notes are on the crystal's structure and ground state.", "The gap in r²SCAN+rVV10 is typically 20 to 30% too narrow, by our tests."], "caution": "Some of these results are doubtful; see the notes after them.", "values": {"refractive_index_at_long_wavelengths": 3.11, "electronic_permittivity": 9.67, "refractive_index_at_589_nm": 4.81, "refractive_index_at_589_nm_by_polarisation": {"at 22° from a": 3.39, "along b": 4.34, "at 50° from c": 6.26}, "birefringence_at_long_wavelengths": 0.829, "birefringence_at_589_nm": 2.875, "abbe_number": null, "onset_of_direct_absorption_at_1_per_μm_eV": 1.99, "onset_above_band_gap_eV": 0.07, "onset_of_direct_absorption_at_10_per_μm_eV": 2.13, "direct_absorption_at_589_nm_per_μm": 7.8, "efficiency_of_an_ideal_solar_cell_0.5_μm_thick_by_direct_absorption_percent": 22.1}, "measured": ["Measured: electronic permittivity 6."], "structure": {"cell": {"a": 7.111, "b": 8.686, "c": 11.315, "beta": 117.98}, "sites": [["Te", "4e", 0.0096, 0.2462, 0.415], ["Te", "4e", 0.3005, 0.6595, 0.3547], ["Te", "4e", 0.3063, 0.1469, 0.8295], ["Cl", "4e", 0.2188, 0.5128, 0.6683], ["Cl", "4e", 0.2432, 0.0094, 0.4857]], "relaxed_in": "r²SCAN+rVV10", "starting_structure": "a measured one from the Crystallography Open Database"}, "ground_state": {"method": "r²SCAN+rVV10", "program": "dft", "energy_above_hull_meV_per_atom": 0, "magnetic_order": "none"}, "notes_on_the_results": {"notes": ["Every transition is moved up by 0.40 eV, which makes the least direct gap 1.97 eV, as in HSE06. The band gap in HSE06 is 1.91 eV, and without phonons nothing is absorbed between the two.", "The transition across r²SCAN+rVV10's least direct gap, at a point near k = (0.5, 0, −0.17), is weak: its Kane energy 2|p|²/m is 0.31 eV, as a mean over polarisations. The first transition at that point whose mean Kane energy is 1 eV or more lies 0.38 eV higher.", "Some polarisation reaches 1 per μm at 1.97 eV, and at 2.11 eV all of them do, a spread of 0.13 eV. The first polarisation lies along b and the last at 14° from a, 90° apart.", "Up to 9 eV, the mean ε₂, smoothed, has a peak of 19 at 2.4 eV.", "Light of 589 nm lies above the direct gap, so the index there is the real part of a complex one, which we haven't tested and which can change fast with the wavelength. The mean index doesn't rise from 656 nm to 486, where it is 4.00 and 3.12, so it has no Abbe number.", "Sunlight (AM1.5G) offers 16.6 mA/cm² above the band gap of 1.91 eV, of which a film 500 nm thick on a mirror, with no reflection at its front, absorbs 14.9 by direct transitions. With only the radiative loss of a perfect absorber with that gap, a film's efficiency would be 22.1%.", "Spin–orbit coupling, which is left out, narrows the least direct gap by 0.11 eV, and may move the onsets by as much."]}, "run_times": {"this_property": ["HSE06 single point with band energies (20 atoms, 16 k-points, bands at 4 k-points): 46 s on 32 vCPUs (AMD EPYC).", "r²SCAN+rVV10 single point with independent-particle optics, 2 runs (20 atoms, 36 k-points): 27 s (1 k-point for the optics, 38 empty bands) and 17 min (108 empty bands) on 16 vCPUs (AMD EPYC).", "Together these used 5.1 vCPU-hours."]}}